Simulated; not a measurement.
{"formula": "TaMn3", "space_group": "R-3m", "property": "plasma frequency and Fermi velocity", "method": {"name": "r²SCAN", "program": "The DFT code and BoltzTraP2 26.3.1", "known_error": "In our tests on 28 metals, its plasma frequencies missed the measured ones by 13% in the median and were mostly too high, most of all in the magnets Fe and FeSn, at 1.7 and 2.6 times the measured."}, "notes": ["BoltzTraP2 interpolated the bands from 1334 irreducible k-points. The sums over the Fermi surface are at 300 K, without spin–orbit coupling, averaged over magnetic domains. The plasma frequency is Drude's, unscreened. All electrons are taken to have one mean free path λ, which isn't calculated. Correlations that make electrons heavier are left out.", "These are the figures of the magnetic order that is given, and can change much with that order.", "The remaining notes are on the crystal's structure and ground state.", "A non-collinear magnetic order, of which none was calculated, may be lower.", "r²SCAN can give a metal moments that are too large, or that the real one lacks, and can choose the wrong order."], "caution": "The crystal's structure or ground state is in some doubt; see the notes after the results.", "structure": {"cell": {"a": 4.924, "c": 23.89}, "sites": [["Ta", "3a", 0, 0, 0], ["Ta", "6c", 0, 0, 0.1407], ["Mn", "3b", 0, 0, 0.5], ["Mn", "6c", 0, 0, 0.3367], ["Mn", "18h", 0.1615, 0.8385, 0.2481]], "relaxed_in": "r²SCAN", "starting_structure": "a calculated one from the Alexandria database"}, "values": {"plasma_frequency_eV": 1.31, "rms_fermi_velocity_1e5_m_per_s": 0.97, "resistivity_times_mean_free_path_1e-16_ohm_m2": 31.0, "lowest_plasma_frequency_eV": 1.21, "highest_plasma_frequency_eV": 1.36, "resistivity_times_mean_free_path_along_best_axis_1e-16_ohm_m2": 29.7, "resistivity_times_mean_free_path_along_worst_axis_1e-16_ohm_m2": 34.1}, "ground_state": {"method": "r²SCAN", "program": "dft", "energy_above_hull_meV_per_atom": 138, "magnetic_order": "antiferromagnetic"}, "notes_on_the_results": {"notes": ["The plasma frequency is 1.36 eV in the ab plane and 1.21 along c, with a root mean square of 1.31. On their own k-mesh, these sums have 0.97 states per eV and atom at the Fermi level.", "The resistivity times λ is 29.7 × 10⁻¹⁶ Ω m² in the ab plane and 34.1 along c, with a harmonic mean of 31.0.", "The remaining notes are on the crystal's structure and ground state.", "Another structure of this formula, one built by analogy with a form of TaNi₃, in space group Pmmn, lies 9 meV per atom below the crystal.", "In its magnetic order, a distortion strains the crystal by up to 1.3% and shifts atoms by up to 0.08 Å, which is averaged out in the structure that is given."]}, "run_times": {"this_property": ["r²SCAN single point with band energies, 15 runs (24 atoms, 270 k-points, spin-polarised): from 1.9 min (bands at 69 k-points) to 7.8 min (bands at 266 k-points) on 16 vCPUs (Intel Xeon), summing to 55 min.", "BoltzTraP2, band interpolation and Boltzmann transport, 4 runs (24 atoms, 26 bands): from 7 s (516 irreducible k-points) to 16 s (1,334 irreducible k-points) on 4 vCPUs (AMD EPYC), summing to 40 s.", "Together these used 15 vCPU-hours."]}}